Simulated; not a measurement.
{"formula": "Ag3CuIn4Te8", "space_group": "P-4", "property": "lattice thermal conductivity", "of": {"temperature_K": 600}, "method": {"name": "the phonons' Boltzmann equation with three-phonon, four-phonon and isotope scattering, and wave-like tunnelling between branches, on forces from r²SCAN+rVV10", "program": "The DFT code, phono3py 4.13 and FourPhonon 1.3, with our own scripts for the force constants", "known_error": "In our tests near 300 K, some in PBEsol, crystals that were too anharmonic for this method or had imaginary modes came out at 0.3 to 4 times the measured value."}, "notes": ["Ag and Cu are ordered here on sites with like surroundings, over which a real sample may mix them at random. The conductivity is the ordered model's. Scattering by disorder is left out, so the disordered alloy's may be several times lower, above all where it mixes unlike masses.", "An element's sites are numbered in the order in which the structure lists them.", "Wavevectors q are in the reciprocal axes of the conventional cell.", "The values leave out spin–orbit coupling.", "The remaining notes are on the crystal's structure and ground state.", "The ground state's two gaps alone don't show whether spin–orbit coupling has inverted the bands.", "r²SCAN+rVV10 puts Cu's and Ag's filled d levels too high, so such a compound's gap is typically 0.6 to 1.1 eV too narrow, and can close.", "With spin–orbit coupling a gap in r²SCAN+rVV10 is usually too narrow, unless the bands are inverted, so it needn't be nearer the real one than the gap without."], "caution": "Some of these results are doubtful; see the notes after them.", "values": {"conductivity_W_per_m_K": null}, "structure": {"cell": {"a": 6.39, "c": 12.734}, "sites": [["Ag", "1a", 0, 0, 0], ["Ag", "2g", 0, 0.5, 0.2578], ["Cu", "1d", 0.5, 0.5, 0.5], ["In", "1b", 0, 0, 0.5], ["In", "1c", 0.5, 0.5, 0], ["In", "2g", 0, 0.5, 0.7464], ["Te", "4h", 0.2424, 0.2506, 0.1276], ["Te", "4h", 0.2641, 0.7336, 0.3834]], "relaxed_in": "r²SCAN+rVV10", "starting_structure": "a calculated one from the Materials Project"}, "ground_state": {"method": "r²SCAN+rVV10", "program": "dft", "energy_above_hull_meV_per_atom": 5, "magnetic_order": "none"}, "notes_on_the_results": {"notes": ["The conductivity isn't settled, since in displacements as large as thermal motion's at 600 K the cubic forces are 33.3% of the harmonic ones, and we trust force constants of the lattice at rest only up to 30%. The fitted force constants give no imaginary phonon.", "Its phonons' widths are on average 9.5% of their frequencies, where we trust this perturbation theory only up to 8%. Without four-phonon scattering, whose calculated rates are unsure once they are so high, the mean width would be 5.4%. The solution itself came to 0.74 W/(m K), as a mean over directions. That and the figures below may be far off, and count as no values. In our tests, crystals that were too anharmonic mostly came out at 0.4 to 0.9 times their measured conductivities, but CuI at 4 times. The force constants were fitted to the forces in 86 randomly displaced supercells, with Born charges found by perturbation theory with r²SCAN.", "By direction, the solution came to 0.77 W/(m K) in the plane of a and b, and 0.69 along c.", "The heat capacity is 1.27 MJ/(m³ K). In displacements as large as classical thermal motion's, the cubic forces are 33% of the harmonic ones. The strongest bonds set that figure, which says little of a loosely held atom. Over all the modes, most of which carry little heat, the phonons' widths are on average 9.5% of their frequencies, and would be 5.4% without four-phonon scattering. Four-phonon collisions make 39% of the scattering of those that carry the heat.", "Half of the heat is carried by phonons below 18 cm⁻¹, and nine tenths below 67, in a spectrum that reaches 179. Half is carried by free paths of over 30 nm, in modes that hold 0.47% of the heat capacity. Half is carried by phonons that are faster than 1.5 km/s, and half by those that live longer than 20 ps. These medians follow whichever modes still carry the heat, so more scattering can raise them.", "By frequency, in steps of 10 cm⁻¹ from zero, the shares of the heat are 12, 46, 12, 6, 6, 4, 4, 4 and 3%, with 3% above 90. By branch, counted from the lowest at each wavevector, the first 6 carry 33, 26, 8, 1, 3 and 1%, and the other 42 together 28%.", "These are the 8 modes with the largest shares of the heat on this mesh of 405 wavevectors, each with its number of equivalent wavevectors, its frequency, speed and lifetime, and their joint share: branch 2 at q = (1/9, 0, 0), ×4, 10 cm⁻¹, 1.7 km/s, 76 ps, 6.0%; branch 1 at q = (1/9, 0, 0), ×4, 10 cm⁻¹, 1.7 km/s, 76 ps, 5.6%; branch 1 at q = (1/9, 0, 1/5), ×8, 9 cm⁻¹, 1.2 km/s, 87 ps, 5.2%; branch 2 at q = (1/9, 0, 1/5), ×8, 15 cm⁻¹, 1.7 km/s, 40 ps, 5.0%; branch 3 at q = (1/9, 0, 0), ×4, 18 cm⁻¹, 3.1 km/s, 13 ps, 3.1%; branch 3 at q = (0, 0, 1/5), ×2, 16 cm⁻¹, 3.1 km/s, 27 ps, 3.0%; branch 2 at q = (1/9, 1/9, 1/5), ×8, 14 cm⁻¹, 1.3 km/s, 44 ps, 2.9%; branch 1 at q = (1/9, 0, 2/5), ×8, 16 cm⁻¹, 1.4 km/s, 41 ps, 2.8%. The modes nearest Γ also stand for the longer waves that the mesh misses, so their shares, and those of the lowest frequencies, depend on the mesh. The four-phonon rates are sampled at random, so the lifetime and share of a mode that is scattered mostly that way can be far off.", "It would be 64% higher without four-phonon scattering, the same with one isotope of each element, and the same by relaxation times, which treat every collision as resisting the flow. Tunnelling between modes gives 21% of it, or 0.16 W/(m K), which is left out of the shares of the heat above. Our own correction for the longest sound waves, which phono3py's mesh samples poorly, gives 13% of the conductivity. In grains of 100 nm, whose walls scatter every phonon, it is 0.57 W/(m K), or 77% as much. That includes 0.16 W/(m K) of tunnelling, which was calculated again with the walls' scattering added to the modes' widths. Of the heat in those grains, tunnelling aside, half is carried below 24 cm⁻¹ and nine tenths below 74, and the lowest three branches carry 55%. With tunnelling, the conductivity within such a grain is 0.59 W/(m K) along a, 0.59 along b and 0.53 along c. Tunnelling isn't calculated again for the mean values without four-phonon scattering and with one isotope of each element, but is held at 0.16 W/(m K).", "By the fitted force constants, the lowest optical mode at Γ is 24 cm⁻¹, moving the atoms mostly perpendicular to c, with 56% of its kinetic energy on Ag (29% on Ag1 and 27% on Ag2) and 40% on Te (35% on Te1); and the lowest mode of the waves that double the cell, at Z, is 20 cm⁻¹, moving the atoms mostly perpendicular to c, with 51% of its kinetic energy on Te (28% on Te2 and 23% on Te1), 24% on Ag (21% on Ag2) and 21% on In (12% on In3). Under 40 cm⁻¹ the fit can be off by tens of cm⁻¹, and can hide a weak instability. A mode can be low because its atoms are heavy, so these shares needn't show which atom is held most loosely.", "At 600 K its phonons are strongly damped. Heat then also shifts their frequencies, which is left out, and can change the value by a third or more.", "A separate calculation of its harmonic spectrum, by frozen waves, found no imaginary mode at its own wavevectors."]}, "run_times": {"this_property": ["Drawing of randomly displaced supercells: 1 s on 4 vCPUs (AMD EPYC).", "r²SCAN+rVV10 single point, 74 runs: from 41 s (80 atoms, 2 k-points) to 16 min (80 atoms, 2×2×2 k-mesh) on 4 vCPUs, summing to 3.1 h.", "r²SCAN+rVV10 single point, 10 runs: from 11 s (48 atoms, 6 k-points) to 32 s (64 atoms, 6 k-points) on 16 vCPUs (AMD EPYC), summing to 3.6 min.", "r²SCAN+rVV10 single point, 6 runs: from 3 s (64 atoms, 4 k-points) to 4 s (80 atoms, 6 k-points) on one H100 GPU, summing to 21 s.", "r²SCAN DFPT permittivity and Born charges with their ground state (16 atoms, 64 k-points, further k-points of its own for the field's response): 5.9 min on 16 vCPUs (AMD EPYC).", "phono3py and FourPhonon, phonon Boltzmann transport with three-phonon scattering and randomly sampled four-phonon processes, after a fit of force constants to given forces (16 atoms, 405 three-phonon q-points): 4.0 min on 16 vCPUs (AMD EPYC).", "Together these used 16 vCPU-hours and 21 s of an H100."]}}